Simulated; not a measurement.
{"material": "amorphous SiO₂/largely crystalline HfO₂ with an oxide layer of 75% La and 25% Ba", "family": "dipole layers between amorphous silica and largely crystalline hafnia", "design": {"dopant": "La", "codopant": "Ba", "share": 25}, "added_cations_1e14_per_cm2": {"Ba": 1.81, "La": 5.44}, "method": "Learned potentials made this structure. NEP89 quenched the two films, and PET-MAD relaxed them, and then, with every mass set to 25 u, melted the middle of the stack at 5000 K, held it at 3200 K for 4.5 ps, cooled it to 1400 K in 9 ps and then to 100 K, and relaxed it. r²SCAN at 500 eV (PAW, Γ point, dipole correction) then relaxed it for up to 12 steps, towards 0.12 eV/Å. Atoms tagged 0 stayed where the potentials put them, and those tagged 2 moved as one body. The undoped stacks' and crystalline oxides' values were calculated beforehand in the DFT code, with the same PAW files. A threshold shift is the vacuum step of a blank, which is the same stack with a layer of HfO₂, less this stack's.", "check_against_measurements": "This method missed its check: for six elements, differences between mean shifts were 0.32 V off, where 0.25 was allowed and predicting no change gives 0.44. That supports a large change's direction, and not its size. The other quantities are unchecked. No measured shift was compared for Ba.", "limits": "There is no silicon channel, gate metal or fixed charge, and the layer was put at the interface by hand. The potentials have no explicit long-range electrostatics. PET-MAD's energies favour large dipoles more than r²SCAN's do, so it probably exaggerates differences between layers. The slab's free faces can set its gap. The melt's height is fixed by an assumed volume for each oxide, which the added thickness mostly repeats.", "note": "This is one small glass. Its step scatters from glass to glass by 0.6 to 1.2 V, depending on the layer, so only the mean of many is a prediction. A state's shares are as the DFT code divides it among the atoms, and another division would give other shares.", "zero_of_the_shifts": "The blank only adds HfO₂ to HfO₂, which should shift nothing, yet its vacuum step lies 0.26 ± 0.05 V from that of the stack with no layer, for an unknown cause. So the zero of these shifts is unsure by about that much, and those from the blank were mostly more negative than the measured ones.", "threshold_shift_of_all_cells_V": {"mean": -0.888, "standard_error": 0.074, "cells": 128, "mean_from_the_stack_with_no_layer": -0.624}, "r2SCAN": {"vacuum_step_hafnia_less_silica_eV": -2.176, "slab_gap_eV": 3.141, "highest_filled_state_shares": {"O": 0.91, "Si": 0.04, "Hf": 0.0, "Ba": 0.05, "La": 0.0}, "lowest_empty_state_shares": {"O": 0.39, "Si": 0.0, "Hf": 0.61, "Ba": 0.0, "La": 0.0}, "threshold_shift_V": 0.536, "largest_force_left_eV_per_angstrom": 0.11, "dopants": {"Ba": {"effective_coordination_number": 3.6, "oxygen_bond_angstrom": 2.593, "share_of_its_oxygens_on_Si": 0.5, "share_of_its_oxygens_on_Hf": 0.38}, "La": {"effective_coordination_number": 5.82, "oxygen_bond_angstrom": 2.438, "share_of_its_oxygens_on_Si": 0.41, "share_of_its_oxygens_on_Hf": 0.59}}, "Si_O_Si_bridges": 40, "oxygens_on_one_Si": 16, "O_O_bonds": 0}, "HSE06_on_that_structure": {"vacuum_step_hafnia_less_silica_eV": -2.324, "slab_gap_eV": 4.182}, "structure_from_the_learned_potentials": {"cell_angstrom": [10.5, 10.5, 29.0], "elements": "O O Si O Si O Si O O O O Si O Si O O Si O O O O O O Si O O O O Si O O O Si Si Si O O Si O O Si O Si O O Si Si O O Si O Si Si O Si Si O O O O O O O O O O O Si O O Si Si O O Hf Hf O O O Hf Hf O O O O Hf Hf O Hf O Hf Hf O O O O O O O Hf Hf O O O O O O O O O Hf Hf O O O Hf Hf O O Hf O Hf O O O O Hf O Hf Hf O Hf Hf O O O O O Hf O Hf O O O O Ba Ba La La O O O O O O La La O O O O La La", "tags": "0000110011101101010100000011000010000101101100111010111101000110010010101112212211121221222121112122111121111221121212222122211122211222121212211111111111111111111", "positions_angstrom": [[2.664, 7.051, 7.332], [5.564, 3.476, 7.803], [6.219, 0.589, 6.833], [2.446, 10.055, 8.743], [5.591, 3.745, 14.096], [3.347, 1.756, 11.321], [6.163, 3.412, 6.302], [1.375, 8.033, 5.299], [9.196, 0.314, 12.168], [7.381, 6.465, 10.235], [9.491, 8.292, 11.409], [8.824, 4.387, 7.12], [7.32, 8.065, 15.002], [4.888, 2.369, 11.221], [7.292, 1.156, 7.945], [10.462, 5.892, 11.467], [5.41, 6.345, 5.809], [3.977, 7.033, 9.693], [6.736, 7.254, 5.5], [10.482, 10.184, 9.871], [0.376, 8.959, 7.55], [8.032, 5.595, 7.8], [9.531, 3.603, 8.361], [0.558, 3.048, 8.383], [3.46, 4.846, 8.381], [6.916, 9.828, 6.098], [5.513, 2.937, 12.616], [8.583, 2.045, 10.344], [0.179, 8.973, 5.952], [4.008, 6.889, 5.115], [3.392, 2.081, 8.403], [5.607, 4.732, 5.485], [1.95, 2.68, 11.245], [7.649, 8.38, 6.29], [3.836, 6.4, 8.258], [9.908, 4.815, 5.98], [5.872, 1.86, 5.836], [9.247, 9.799, 10.868], [5.21, 6.528, 7.408], [1.271, 8.01, 10.045], [9.474, 1.878, 11.751], [7.77, 8.082, 7.901], [5.675, 8.073, 15.298], [9.697, 6.933, 9.148], [9.162, 8.438, 5.653], [3.307, 0.58, 7.781], [8.101, 6.807, 8.839], [7.857, 10.08, 10.064], [0.624, 1.925, 11.88], [0.934, 4.253, 5.874], [2.235, 3.963, 12.144], [4.21, 3.451, 8.667], [7.392, 1.087, 9.619], [1.71, 6.499, 13.921], [1.05, 9.276, 8.99], [0.972, 10.237, 19.158], [0.987, 2.714, 5.253], [4.665, 3.636, 10.234], [1.383, 4.032, 7.404], [1.86, 5.415, 5.241], [4.829, 0.07, 7.529], [1.325, 3.032, 9.788], [5.982, 1.421, 10.427], [2.594, 0.757, 6.326], [7.766, 3.491, 6.321], [8.98, 3.0, 12.802], [0.278, 0.039, 5.445], [2.464, 6.873, 5.712], [5.767, 6.716, 16.329], [0.528, 1.597, 7.634], [10.438, 7.192, 10.549], [1.073, 1.298, 6.104], [4.572, 7.629, 14.231], [1.448, 4.648, 16.015], [8.668, 5.108, 19.708], [2.373, 8.639, 23.464], [0.903, 8.642, 22.071], [0.979, 0.636, 17.836], [8.873, 8.65, 21.864], [2.375, 1.637, 23.464], [8.487, 8.63, 19.746], [10.151, 10.432, 20.148], [5.256, 9.457, 16.044], [1.227, 10.391, 23.885], [9.968, 7.035, 20.14], [2.374, 5.135, 23.462], [10.291, 3.389, 22.349], [7.503, 10.489, 19.475], [7.628, 5.141, 23.448], [3.672, 6.888, 23.834], [5.037, 6.89, 22.359], [3.74, 1.681, 19.745], [3.671, 10.388, 23.839], [9.988, 3.327, 20.207], [2.508, 3.173, 19.116], [4.648, 8.498, 18.273], [8.874, 1.64, 21.866], [4.169, 4.358, 14.496], [0.906, 5.138, 22.066], [5.035, 10.39, 22.361], [3.447, 4.933, 19.712], [10.064, 9.253, 15.021], [4.796, 10.288, 20.183], [8.861, 2.116, 17.801], [3.62, 8.644, 21.878], [7.398, 5.413, 17.848], [7.39, 6.859, 19.983], [4.79, 3.338, 20.271], [4.895, 1.368, 18.06], [6.149, 8.641, 22.065], [5.038, 3.389, 22.358], [0.463, 7.019, 18.176], [10.062, 5.213, 18.316], [6.151, 1.638, 22.072], [9.366, 6.95, 16.43], [10.292, 6.89, 22.347], [3.472, 8.728, 19.839], [8.924, 6.893, 23.817], [6.481, 10.388, 23.883], [7.626, 8.641, 23.45], [8.877, 5.142, 21.864], [5.941, 6.776, 18.496], [1.227, 3.39, 23.885], [8.922, 10.392, 23.827], [3.623, 1.636, 21.878], [7.445, 3.404, 19.719], [0.18, 7.313, 14.814], [1.577, 8.688, 19.02], [7.629, 1.639, 23.454], [10.289, 10.392, 22.351], [3.671, 3.385, 23.834], [5.955, 10.114, 17.895], [8.632, 1.787, 19.722], [6.151, 5.141, 22.064], [6.482, 3.393, 23.88], [1.23, 6.887, 23.88], [8.62, 4.015, 15.857], [8.922, 3.391, 23.82], [8.584, 8.971, 16.404], [3.623, 5.136, 21.878], [7.858, 5.768, 15.617], [0.905, 1.641, 22.069], [6.483, 6.892, 23.878], [7.217, 8.382, 17.977], [9.725, 8.823, 18.138], [1.862, 10.456, 15.614], [3.633, 6.273, 11.911], [8.563, 1.857, 15.184], [0.539, 3.2, 17.576], [2.164, 6.145, 18.838], [2.318, 0.187, 20.004], [4.567, 6.858, 20.206], [6.693, 5.001, 13.918], [9.282, 5.996, 14.056], [6.212, 2.761, 15.233], [8.212, 5.31, 11.992], [6.305, 3.326, 17.634], [7.531, 0.15, 16.597], [1.417, 7.605, 16.413], [4.696, 5.112, 18.15], [0.369, 2.084, 15.257], [0.743, 4.088, 13.93], [3.276, 6.054, 15.849]]}, "structure_after_r2SCAN": {"cell_angstrom": [10.5, 10.5, 29.0], "elements": "O O Si O Si O Si O O O O Si O Si O O Si O O O O O O Si O O O O Si O O O Si Si Si O O Si O O Si O Si O O Si Si O O Si O Si Si O Si Si O O O O O O O O O O O Si O O Si Si O O Hf Hf O O O Hf Hf O O O O Hf Hf O Hf O Hf Hf O O O O O O O Hf Hf O O O O O O O O O Hf Hf O O O Hf Hf O O Hf O Hf O O O O Hf O Hf Hf O Hf Hf O O O O O Hf O Hf O O O O Ba Ba La La O O O O O O La La O O O O La La", "tags": "0000110011101101010100000011000010000101101100111010111101000110010010101112212211121221222121112122111121111221121212222122211122211222121212211111111111111111111", "positions_angstrom": [[2.664, 7.051, 7.332], [5.564, 3.476, 7.803], [6.219, 0.589, 6.833], [2.446, 10.055, 8.743], [5.449, 3.656, 13.989], [3.292, 1.623, 11.25], [6.163, 3.412, 6.302], [1.375, 8.033, 5.299], [9.139, 0.242, 12.133], [7.319, 6.494, 10.183], [9.526, 8.22, 11.428], [8.824, 4.387, 7.12], [7.095, 7.935, 14.717], [4.832, 2.233, 11.168], [7.292, 1.156, 7.945], [10.413, 5.76, 11.34], [5.41, 6.345, 5.809], [3.987, 7.082, 9.658], [6.736, 7.254, 5.5], [10.481, 10.118, 9.88], [0.376, 8.959, 7.55], [8.032, 5.595, 7.8], [9.531, 3.603, 8.361], [0.558, 3.048, 8.383], [3.46, 4.846, 8.381], [6.916, 9.828, 6.098], [5.41, 2.731, 12.599], [8.564, 1.95, 10.264], [0.179, 8.973, 5.952], [4.008, 6.889, 5.115], [3.392, 2.081, 8.403], [5.607, 4.732, 5.485], [1.92, 2.575, 11.217], [7.649, 8.38, 6.29], [3.836, 6.4, 8.258], [9.908, 4.815, 5.98], [5.872, 1.86, 5.836], [9.232, 9.708, 10.848], [5.21, 6.528, 7.408], [1.274, 7.943, 10.021], [9.433, 1.783, 11.662], [7.77, 8.082, 7.901], [5.461, 7.938, 14.992], [9.672, 6.956, 9.12], [9.162, 8.438, 5.653], [3.307, 0.58, 7.781], [8.084, 6.816, 8.817], [7.844, 9.979, 10.034], [0.572, 1.824, 11.804], [0.934, 4.253, 5.874], [2.207, 3.827, 12.142], [4.21, 3.451, 8.667], [7.371, 0.987, 9.594], [1.51, 6.514, 13.675], [1.065, 9.238, 8.989], [0.64, 10.056, 18.816], [0.987, 2.714, 5.253], [4.653, 3.56, 10.243], [1.383, 4.032, 7.404], [1.86, 5.415, 5.241], [4.829, 0.07, 7.529], [1.324, 3.015, 9.778], [5.95, 1.313, 10.388], [2.594, 0.757, 6.326], [7.766, 3.491, 6.321], [8.892, 2.912, 12.674], [0.278, 0.039, 5.445], [2.464, 6.873, 5.712], [5.494, 6.632, 16.058], [0.528, 1.597, 7.634], [10.433, 7.122, 10.517], [1.073, 1.298, 6.104], [4.372, 7.494, 13.919], [1.192, 4.682, 15.817], [8.357, 4.958, 19.372], [2.039, 8.482, 23.132], [0.569, 8.485, 21.738], [0.717, 0.478, 17.514], [8.54, 8.493, 21.531], [2.041, 1.48, 23.131], [8.184, 8.486, 19.424], [9.838, 10.292, 19.828], [5.006, 9.327, 15.717], [0.893, 10.233, 23.552], [9.653, 6.893, 19.816], [2.04, 4.978, 23.129], [9.957, 3.231, 22.016], [7.2, 10.363, 19.16], [7.294, 4.984, 23.116], [3.338, 6.731, 23.502], [4.703, 6.732, 22.026], [3.368, 1.507, 19.42], [3.337, 10.231, 23.507], [9.691, 3.17, 19.887], [2.199, 3.043, 18.804], [4.343, 8.351, 17.945], [8.54, 1.482, 21.534], [4.035, 4.228, 14.446], [0.572, 4.981, 21.733], [4.701, 10.232, 22.028], [3.124, 4.8, 19.398], [9.803, 9.235, 14.785], [4.471, 10.14, 19.878], [8.61, 1.984, 17.478], [3.286, 8.486, 21.546], [7.109, 5.226, 17.508], [7.087, 6.693, 19.657], [4.473, 3.166, 19.918], [4.496, 1.167, 17.727], [5.815, 8.484, 21.732], [4.704, 3.231, 22.025], [0.176, 6.888, 17.837], [9.748, 5.091, 18.013], [5.818, 1.48, 21.739], [9.147, 6.871, 16.151], [9.959, 6.733, 22.014], [3.165, 8.582, 19.51], [8.59, 6.736, 23.484], [6.147, 10.23, 23.55], [7.292, 8.484, 23.117], [8.543, 4.984, 21.531], [5.652, 6.648, 18.17], [0.893, 3.232, 23.552], [8.589, 10.235, 23.494], [3.289, 1.479, 21.545], [7.144, 3.236, 19.417], [-0.042, 7.305, 14.518], [1.26, 8.514, 18.742], [7.295, 1.481, 23.122], [9.955, 10.235, 22.019], [3.338, 3.228, 23.501], [5.659, 9.972, 17.559], [8.353, 1.632, 19.382], [5.818, 4.984, 21.731], [6.148, 3.236, 23.547], [0.896, 6.73, 23.547], [8.724, 3.944, 15.496], [8.588, 3.234, 23.487], [8.317, 8.865, 16.107], [3.289, 4.978, 21.545], [7.724, 5.569, 15.387], [0.571, 1.484, 21.737], [6.149, 6.734, 23.545], [6.935, 8.252, 17.682], [9.458, 8.732, 17.854], [1.702, 10.42, 15.28], [3.441, 6.208, 11.78], [8.412, 1.729, 14.993], [0.279, 3.102, 17.268], [1.864, 6.004, 18.524], [1.983, 0.011, 19.695], [4.265, 6.716, 19.888], [6.531, 4.896, 13.713], [9.091, 5.957, 13.793], [6.141, 2.751, 15.155], [8.076, 5.176, 11.798], [5.834, 3.177, 17.473], [7.245, 0.018, 16.311], [1.168, 7.593, 16.135], [4.371, 5.006, 17.84], [0.242, 1.996, 15.035], [0.513, 4.054, 13.743], [3.038, 6.036, 15.605]]}, "run_times": ["melt and quench of 2 cells with the learned potential PET-MAD, 64 runs (163 atoms): 2,052 to 6,384 s each on 4 vCPUs (AMD EPYC, Intel Xeon).", "r²SCAN relaxation, 128 runs (163 atoms): 150 to 1,364 s each on 16 vCPUs (AMD EPYC, Intel Xeon).", "HSE06 single point, 4 runs (163 atoms): 572 to 714 s each on 16 vCPUs (AMD EPYC)."]}